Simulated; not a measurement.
{"step": "SiH4* → SiH3* + H*", "covered_by": "Cl*, 14 in the cell, or 8.9 a nm²", "face": "IrSi(011)", "about": "Part of a network of reactions for the thermal atomic layer deposition of IrSi on itself. The slab was cut from the crystal at rev-vdW-DF2's lattice (a = 5.556, b = 3.295, c = 6.265 Å), and is 7.4 Å thick, with its lowest 50% of atoms held and Si outermost. In rev-vdW-DF2 it had the lowest surface energy, by only 1 to 3%, of 38 endings of 9 low-index faces that aren't polar, each in its smallest cell, at chemical potentials midway between those of the film's equilibria with its two neighbouring solids. In rev-vdW-DF2's tests of this slab with Cl, CO and an adatom, a finer k-mesh than the energies' moved an energy of adsorption by up to 0.03 eV (1.6%), and more held layers by 0.07 eV (4.1%), where the percentages are of those energies' mean size.", "method": "Plane-wave PAW DFT in our DFT code. rev-vdW-DF2 made the structures and vibrations, from starts that learned potentials proposed, and r²SCAN+rVV10, optB88-vdW and RPBE are single points on those structures. optB88-vdW is close kin to rev-vdW-DF2, so their agreement shows little. RPBE has no dispersion, so it binds large fragments too weakly, to the slab and to each other. A star marks what is adsorbed. Energies are electronic, with no zero-point energy unless they say so. PET-MAD ran with D3 dispersion. The slab is Ir48Si48, with its lowest 48 atoms held, in a cell of 1.57 nm² by 25 Å, with a dipole correction. Its k-mesh is 2×2 shifted for structures and 2×2 shifted for energies, which are extrapolated from a Gaussian smearing of 0.2 eV. Each energy had a search for lower electronic states. rev-vdW-DF2's also tested for a magnet, and the other methods have spin only where it found one. In a bond or a structure the slab's atoms are marked (s) and the layer's (l), and z is from the slab's highest atom under the layer alone. Atoms count as bonded within 1.22 times the sum of their covalent radii plus 0.1 Å, and hollows of different stacking aren't told apart. Wavenumbers are with the slab held still, so by the reduced mass the stretch of a bond to one of its atoms is too low, by up to about half where that atom is much the lighter. The layer is held still too, so the stretch of a heavy atom's bond to one of its light atoms can be several times too low. The layer's copies are spectators, and whatever the equation names is added to them. Every structure has that same count, which stay whole on the slab but are arranged anew, and its energy is taken against the layer alone, as its own search arranged it, which needn't be the lowest way. What is added can squeeze the spectators into the rest of a small cell, which can cost more than on a wide face at this coverage. Only a metal atom that is added, bare or in a complex, may bond to spectators, and not if one of its ligands is their like. Any other bond to one counts as another species, and so as another step. Whether such a layer would form, or last at a process's temperature, isn't tested here. Each reactant and product is at its lowest found, in a cell of its own with the whole layer. But SiH4* was sought by landing the free molecule, so a lower form may lie behind a barrier. A path may pass through such a form, and the values still count from the given one.", "the_layer_alone_in_rev-vdW-DF2": {"copies_by_their_bonds": {"Cl to 1 Si": 8, "Cl to 2 Ir": 6}}, "search": "The learned potential PET-MAD began 18 scans and 40 guesses with the bonds half made, tried tops in 96 further arrangements of the spectators, and refined the lowest. DFT tried 3 of its lowest paths, and a lower one may exist. Moves between sites, of the spectators too, are taken to be faster than the step.", "known_errors": ["Against 15 barriers of small molecules on Ru, Rh, Ir and NiAl, derived from measurements (three are those of functionals that match molecular beams, one of them RPBE), the mean absolute error was 0.41 eV (46% of the mean size) in rev-vdW-DF2, 0.50 (55%) in r²SCAN+rVV10, 0.35 (39%) in optB88-vdW and 0.16 (18%) in RPBE. On average rev-vdW-DF2 put the 7 from the gas 0.56 eV (77%) too low, the 5 splittings on the surface 0.29 eV (31%) too low and the 3 recombinations 0.28 eV (22%) too high. In rev-vdW-DF2, 29 differences between them of over 0.2 eV (0.87 on average) were 58% off, and 86% had the right sign. So rev-vdW-DF2 missed our pass mark (0.2 eV and 25%, with differences under 50% off and 85% right in sign). RPBE met it. Trends between faces are barely tested. No measured case had a halogen, a precursor or a large ligand, or was on Mo or a silicide.", "That check is of clean faces. Among spectators only two values were checked, water's binding among O on Ru and CO's barrier to burning among O on Rh (with 0.44 of a layer, against the measured 0.5), and the mean absolute error was 0.18 eV (20% of the mean size) in rev-vdW-DF2, 0.33 (37%) in r²SCAN+rVV10, 0.18 (21%) in optB88-vdW and 0.27 (30%) in RPBE. These are too few for a pass.", "A lower arrangement may exist. A fragment that is no step's reactant has seldom had such a start.", "Of 161 random states and tops on covered faces, a search twice as long from another seed found one lower by over 0.1 eV for 29 (18%), by 1.12 eV at most, and only a higher one for 25. It found one for 1 of the 2 that had none.", "In 14 random cases with no spin in the narrower cells, VASP's r²SCAN+rVV10 gave the saddles' heights over their two ends within 0.008 eV of this program's on average (1.0% of their mean size), and 0.04 eV at worst."], "outcome": "The top is a saddle that was converged on DFT's forces, with a negative curvature along its mode. DFT relaxations from its two sides gave the structures before and after it. Those could stop at 0.05 eV/Å, so either may be a shelf and no true minimum.", "top_above_the_reactants_eV": {"covered": {"rev-vdW-DF2": 0.37, "r²SCAN+rVV10": 0.22, "optB88-vdW": 0.56, "RPBE": 1.16, "range": "0.94 eV, 163% of their mean size (0.34 eV without RPBE)"}}, "top_above_the_free_molecule_eV": {"covered": {"rev-vdW-DF2": 0.17, "r²SCAN+rVV10": 0.05, "optB88-vdW": 0.29, "RPBE": 1.26, "range": "1.21 eV, 273% of their mean size (0.24 eV without RPBE)", "signs": "agree"}}, "top_above_the_products_eV": {"covered": {"rev-vdW-DF2": 1.95, "r²SCAN+rVV10": 2.31, "optB88-vdW": 1.68, "RPBE": 1.81, "range": "0.63 eV, 33% of their mean size (0.63 eV without RPBE)"}}, "reaction_energy_eV": {"covered": {"rev-vdW-DF2": -1.58, "r²SCAN+rVV10": -2.09, "optB88-vdW": -1.12, "RPBE": -0.65, "range": "1.44 eV, 106% of their mean size (0.97 eV without RPBE)", "signs": "agree"}, "clean": {"rev-vdW-DF2": -1.55, "r²SCAN+rVV10": -1.92, "optB88-vdW": -1.29, "RPBE": -1.28}}, "rates": {"about": "By transition-state theory, at kT/h over the highest in free energy of the top and the two sides, with no tunnelling, diffusion or count of equivalent paths. Where two fragments meet, a constant is per site, and is to be multiplied by both coverages. The adsorbate's atoms vibrate harmonically on a rigid slab, with imaginary modes and those under 50 cm⁻¹ raised to that, which understates the entropy of what is loosely bound. They leave out the layer's own vibrations and the entropy of its arrangements.", "°C": [200, 300, 400], "forward": {"rev-vdW-DF2_zero_point_change_to_the_top_eV": 0.02, "rev-vdW-DF2_prefactor_over_the_top_at_300_°C_per_s": "1.2e+10", "log10_rate_constant_per_s": {"rev-vdW-DF2": [6.0, 6.7, 7.1], "r²SCAN+rVV10": [7.5, 7.9, 8.2], "optB88-vdW": [4.0, 5.0, 5.7], "RPBE": [-2.5, -0.4, 1.1], "range": [10.0, 8.3, 7.1], "range_without_RPBE": [3.5, 2.9, 2.5]}}, "backward": {"rev-vdW-DF2_zero_point_change_to_the_top_eV": -0.01, "rev-vdW-DF2_prefactor_over_the_top_at_300_°C_per_s": "1.1e+13", "log10_rate_constant_per_s": {"rev-vdW-DF2": [-7.6, -4.0, -1.4], "r²SCAN+rVV10": [-11.6, -7.2, -4.2], "optB88-vdW": [-4.8, -1.6, 0.6], "RPBE": [-6.2, -2.8, -0.4], "range": [6.8, 5.6, 4.8], "range_without_RPBE": [6.8, 5.6, 4.8]}}, "from_the_gas": {"about": "Of an ideal gas that is trapped at every collision, and then either leaves or takes this step, on 15 sites a nm². It assumes a free way to where the path begins, which may be a ready hole in the layer, so the real chance may be orders of magnitude lower.", "collisions_per_site_and_s_at_10_Pa": [14000.0, 13000.0, 12000.0], "log10_chance_per_collision_if_the_way_in_is_free": {"rev-vdW-DF2": [-5.7, -5.2, -4.9], "r²SCAN+rVV10": [-4.4, -4.1, -3.9], "optB88-vdW": [-7.0, -6.3, -5.7], "RPBE": [-17.3, -14.8, -13.0], "range": [12.9, 10.7, 9.1], "range_without_RPBE": [2.6, 2.2, 1.8]}}}, "in_rev-vdW-DF2": {"apart": {"SiH4*": "it lies clear of the slab", "H*": "H to 1 Ir", "SiH3*": "Si to 2 Ir; H to 1 Ir"}, "along_the_path": {"before": {"eV_against_the_top_on_the_structures_mesh": -0.22, "parting_Si1–H4_Å": 1.57, "bonded": "no bond to the slab"}, "top": {"eV_against_the_top_on_the_structures_mesh": 0.0, "parting_Si1–H4_Å": 1.67, "bonded": "Si to 1 Ir; H to 1 Ir"}, "after": {"eV_against_the_top_on_the_structures_mesh": -0.2, "parting_Si1–H4_Å": 2.1, "bonded": "Si to 1 Ir; H to 2 Ir"}}, "at_the_top": {"bonds_to_the_slab_Å": {"Si1–Ir(s)": [2.92], "H4–Ir(s)": [1.73]}, "own_bonds_Å": {"Si1–H2": 1.49, "Si1–H3": 1.48, "Si1–H4": 1.67, "Si1–H5": 1.47}, "bader_charge_e": 0.18, "bader_charges_e": {"Si1": 2.5, "H2": -0.62, "H3": -0.64, "H4": -0.44, "H5": -0.63}, "work_function_eV": {"the_layer_alone": 5.97, "with_it": 5.76}, "wavenumbers_cm-1": "128i 143 175 269 430 460 607 790 891 914 949 1689 2191 2226 2311", "to_the_nearest_spectators_Å": ["H2–Cl(l) 2.79", "Si1–Cl(l) 3.17", "Si1–Cl(l) 3.31"], "structure_Å": "Si1 0.00 0.00 2.10; H2 1.42 0.01 2.56; H3 -0.62 -1.35 2.12; H4 0.60 0.27 0.57; H5 -0.74 1.03 2.83; Ir(s) -0.49 0.81 -0.66; Cl(l) 4.15 0.08 2.02; Cl(l) -3.16 0.32 2.04; Cl(l) 1.95 -2.67 1.93"}}, "notes": ["On the clean face's lowest proposed path DFT found no saddle, as it only falls towards the products, so there is no top to compare."], "doubts": ["The barrier to getting through the layer from the gas has no estimate here, and may be what limits this step.", "Some of these results are doubtful; see the notes after them."], "notes_on_the_results": {"doubts": ["In rev-vdW-DF2 3 of 5 starts of SiH4* on the clean face didn't stay as they were. The lowest of those became SiH3* + H*, 0.38 eV below the given state, which may be short-lived.", "In rev-vdW-DF2 2 of 5 starts of SiH3* on the clean face didn't stay as they were. The lowest of those became SiH2* + H*, 0.30 eV below the given state, which may be short-lived."]}, "run_times": ["a search for a fragment's layers with the learned potential PET-MAD (120 atoms): 4,595 s on 16 vCPUs (AMD EPYC).", "anneals by molecular dynamics, and relaxations with a learned potential, and not DFT (110 atoms): 106 s on one shared H100.", "relaxations with a learned potential, and not DFT (110 atoms): 1 s on one shared H100.", "rev-vdW-DF2 relaxation of a slab in our DFT code, 5 runs (110 atoms): 137 to 423 s each on 16 vCPUs (AMD EPYC, Intel Xeon).", "rev-vdW-DF2 single point on a slab in our DFT code, with a search for lower electronic states, 4 runs (110 to 115 atoms): 48 to 576 s each on 16 vCPUs (AMD EPYC, Intel Xeon).", "a search for a fragment's poses with the learned potential PET-MAD (101 atoms): 160 s on 16 vCPUs (AMD EPYC).", "a search for a step's saddles with the learned potential PET-MAD, 2 runs (101 to 115 atoms): 1,366 to 2,551 s each on 16 vCPUs (AMD EPYC, Intel Xeon).", "a search for a fragment's poses among spectators with the learned potential PET-MAD (115 atoms): 400 s on 16 vCPUs (AMD EPYC).", "rev-vdW-DF2 search for a saddle and its ends in our DFT code, with the learned potential PET-MAD choosing the steps (115 atoms): 800 s on 16 vCPUs (AMD EPYC).", "r²SCAN+rVV10 single point on a slab in our DFT code, with a search for lower electronic states, 2 runs (110 to 115 atoms): 296 to 424 s each on 16 vCPUs (Intel Xeon).", "optB88-vdW single point on a slab in our DFT code, with a search for lower electronic states, 2 runs (110 to 115 atoms): 41 to 121 s each on 16 vCPUs (AMD EPYC, Intel Xeon).", "RPBE single point on a slab in our DFT code, with a search for lower electronic states, 2 runs (110 to 115 atoms): 31 to 46 s each on 16 vCPUs (AMD EPYC, Intel Xeon).", "rev-vdW-DF2 force constants of an adsorbate by finite differences in our DFT code (115 atoms): 827 s on 16 vCPUs (Intel Xeon)."]}